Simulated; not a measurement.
{"formula": "YWN3", "space_group": "Ama2", "property": "elastic stiffness", "method": {"name": "r²SCAN, from the stresses under strains of about 1% with the atoms relaxed, at 0 K", "program": "dft", "known_error": "In our tests of r²SCAN on semiconductors and insulators without moments, the bulk modulus was typically 6% from the measured one (167 crystals), and the shear modulus 4%, mostly too high (57)."}, "notes": ["The constants are the independent ones, in Voigt's notation, with x along a and y in the plane of a and b.", "The first three moduli are a polycrystal's, as Hill's means of Reuss's and Voigt's bounds, and they give the sound speeds and the Debye temperature. The hydrostatic bulk modulus is a single crystal's, in the limit of zero pressure. The minimum conductivity is Cahill's estimate of what vibrations alone would carry in the same solid fully disordered, at high temperature, and isn't the crystal's.", "An elastically stable crystal can still have unstable vibrations.", "The values leave out spin–orbit coupling.", "The remaining notes are on the crystal's structure and ground state.", "The gap in r²SCAN is typically 20 to 30% too narrow, by our tests."], "caution": "The crystal's structure or ground state is in some doubt; see the notes after the results.", "structure": {"cell": {"a": 3.746, "b": 14.556, "c": 5.427}, "sites": [["Y", "4b", 0.25, 0.1704, 0], ["W", "4b", 0.25, 0.4117, 0.0486], ["N", "4b", 0.25, 0.0553, 0.6384], ["N", "4b", 0.25, 0.3033, 0.2284], ["N", "4b", 0.25, 0.3827, 0.7273]], "relaxed_in": "r²SCAN", "starting_structure": "a calculated one from the Materials Project"}, "values": {"bulk_modulus_GPa": 133, "shear_modulus_GPa": 67.2, "young_modulus_GPa": 173, "poisson_ratio": 0.28, "elastically_stable": true, "elastic_constants_GPa": {"C11": 325, "C12": 113, "C13": 86.5, "C22": 203, "C23": 72.0, "C33": 182, "C44": 35.3, "C55": 93.1, "C66": 85.7}, "density_g_per_cm3": 7.07, "hydrostatic_bulk_modulus_GPa": 127, "bulk_modulus_bounds_GPa": [127, 139], "shear_modulus_bounds_GPa": [62.4, 72.1], "universal_anisotropy_index": 0.87, "bulk_over_shear_modulus": 1.98, "young_moduli_along_x_y_z_GPa": [249, 153, 148], "linear_compressibilities_along_x_y_z_per_TPa": [1.01, 3.01, 3.82], "longitudinal_sound_speed_km_per_s": 5.62, "transverse_sound_speed_km_per_s": 3.08, "mean_sound_speed_km_per_s": 3.44, "debye_temperature_K": 417, "minimum_lattice_thermal_conductivity_W_per_m_K": 1.1}, "ground_state": {"method": "r²SCAN", "program": "dft", "energy_above_hull_meV_per_atom": 35, "magnetic_order": "none"}, "notes_on_the_results": {"notes": ["The remaining notes are on the crystal's structure and ground state.", "The crystal lies 35 meV per atom above another structure of this formula, one from our own calculations in space group Pnma."]}, "run_times": {"this_property": ["r²SCAN relaxation in a fixed cell for the elastic constants, 6 runs (10 atoms, 120 k-points): from 12 s (5 steps) to 17 s (6 steps) on 16 vCPUs (AMD EPYC), summing to 83 s.", "r²SCAN relaxation in a fixed cell for the elastic constants (10 atoms, 120 k-points, 2 steps): 18 s on 4 vCPUs (AMD EPYC).", "Together these used 23 vCPU-minutes."]}}